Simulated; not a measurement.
{"formula": "BaSr3S4", "space_group": "Cmmm", "property": "Bader charges", "method": {"name": "r²SCAN+rVV10, with Bader's analysis of the density", "program": "our DFT code", "known_error": "In our tests on over 100 crystals, our DFT code's and VASP's mean charges of an element differed by 0.01 e in the median, and by about 0.3 e at most, in perchlorates, where our DFT code's match a calculation with all the electrons."}, "notes": ["A Bader charge is not an oxidation state: in a salt it's usually smaller, and in an alloy it also counts how the atoms share the space.", "Our own script averages the atoms' charges, and gives any maximum of the density on a bond between two like atoms of a non-metal or metalloid to those atoms.", "The remaining notes are on the crystal's structure and ground state.", "The gap in r²SCAN+rVV10 is typically 20 to 30% too narrow, by our tests."], "structure": {"cell": {"a": 8.655, "b": 12.23, "c": 4.321}, "sites": [["Ba", "2a", 0, 0, 0], ["Sr", "2b", 0.5, 0, 0], ["Sr", "4f", 0.25, 0.25, 0.5], ["S", "4h", 0.2598, 0, 0.5], ["S", "4i", 0, 0.2547, 0]], "relaxed_in": "r²SCAN+rVV10", "starting_structure": "a calculated one from the Alexandria database"}, "values": {"mean_charges_e": {"Ba": 1.44, "Sr": 1.53, "S": -1.51}, "mean_basin_volumes_Å3": {"Ba": 26.2, "Sr": 19.3, "S": 36.2}}, "ground_state": {"method": "r²SCAN+rVV10", "program": "our DFT code", "energy_above_hull_meV_per_atom": 16, "magnetic_order": "none"}, "run_times": {"this_property": ["Our DFT code, r²SCAN+rVV10 single point with Bader charges (8 atoms, 180 k-points): 17 s on 4 vCPUs (AMD EPYC)."]}}